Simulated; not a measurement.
{"formula": "Sc3Ga3Al", "space_group": "C2/m", "property": "electric field gradients and quadrupole couplings", "method": {"name": "r²SCAN", "program": "dft", "known_error": "In our tests on 74 crystals, none a known magnet or with a U, 83 quadrupole couplings lay typically 10% from the measured ones, but small ones can be far off, and in four salts with nearly degenerate d orbitals Fe's Mössbauer splittings were mostly 1.6 to 3 times too large."}, "notes": ["The gradients are for atoms at rest. Vzz is the tensor's principal value of largest size. A coupling is the size of eQVzz/h, for the isotope's tabulated quadrupole moment Q (Stone, IAEA, INDC(NDS)-0833, 2021). A site's number counts its element's sites in the structure's order.", "The gradients are those of the magnetic state, whose order, uneven filling of the orbitals or slight distortion can give a site a gradient or an asymmetry that the structure's symmetry forbids. Where it makes a site's atoms differ, the largest is given. An NQR line leaves out the hyperfine field of that order, which would split it."], "caution": "Some of these results are doubtful; see the notes after them.", "structure": {"cell": {"a": 10.333, "b": 4.128, "c": 13.326, "beta": 109.62}, "sites": [["Sc", "4i", 0.0164, 0, 0.3739], ["Sc", "4i", 0.1049, 0, 0.9238], ["Sc", "4i", 0.2347, 0, 0.2228], ["Ga", "4i", 0.3739, 0, 0.4496], ["Ga", "4i", 0.385, 0, 0.9256], ["Ga", "4i", 0.4819, 0, 0.7738], ["Al", "4i", 0.2672, 0, 0.6065]], "relaxed_in": "r²SCAN", "starting_structure": "a calculated one from the Alexandria database"}, "values": {"sites": {"Sc1": {"Vzz_1e21_V_per_m2": 1.78, "asymmetry": 0.89, "isotope": "45Sc", "quadrupole_coupling_size_MHz": 9.47, "highest_NQR_line_MHz": 1.86}, "Sc2": {"Vzz_1e21_V_per_m2": 0.68, "asymmetry": 0.7, "isotope": "45Sc", "quadrupole_coupling_size_MHz": 3.6, "highest_NQR_line_MHz": 0.732}, "Sc3": {"Vzz_1e21_V_per_m2": -1.37, "asymmetry": 0.99, "isotope": "45Sc", "quadrupole_coupling_size_MHz": 7.31, "highest_NQR_line_MHz": 1.4}, "Ga1": {"Vzz_1e21_V_per_m2": 4.66, "asymmetry": 0.01, "isotope": "69Ga", "quadrupole_coupling_size_MHz": 19.3, "highest_NQR_line_MHz": 9.63}, "Ga2": {"Vzz_1e21_V_per_m2": 3.01, "asymmetry": 0.95, "isotope": "69Ga", "quadrupole_coupling_size_MHz": 12.4, "highest_NQR_line_MHz": 7.08}, "Ga3": {"Vzz_1e21_V_per_m2": -4.06, "asymmetry": 0.82, "isotope": "69Ga", "quadrupole_coupling_size_MHz": 16.8, "highest_NQR_line_MHz": 9.28}, "Al": {"Vzz_1e21_V_per_m2": 1.37, "asymmetry": 0.66, "Vzz_axis": "at 81° to its shortest bond (to Ga)", "isotope": "27Al", "quadrupole_coupling_size_MHz": 4.86, "highest_NQR_line_MHz": 1.36}}}, "ground_state": {"method": "r²SCAN", "program": "dft", "energy_above_hull_meV_per_atom": 37, "magnetic_order": "antiferromagnetic"}, "notes_on_the_results": {"notes": ["By Löwdin's projections, Al's p orbital along the axis of Vzz holds 0.73 electrons, and the two across it 0.78 each on average. These counts move charge from anions to cations, so they compare only between sites with like neighbours, and to about 0.03 electron. In our tests an imbalance of under 0.2 electron followed the gradient poorly.", "At Sc1, Sc2, Sc3, Ga1, Ga2 and Ga3, a coarser mesh of k-points may change the gradient by up to a quarter, or by 0.04 × 10²¹ V/m² where it is small.", "Where the asymmetry is near 1, Vzz's sign and axis say little.", "The remaining notes are on the crystal's structure and ground state.", "DFT often gives a metal weak moments that the real one lacks, so this one's may not be real."]}, "run_times": {"this_property": ["r²SCAN single point with electric field gradients, 2 runs (28 atoms, spin-polarised): 65 s (96 k-points) and 2.1 min (216 k-points) on 16 vCPUs (AMD EPYC).", "r²SCAN single point (28 atoms, 192 k-points, spin-polarised): 2.3 min on 16 vCPUs (AMD EPYC).", "Together these used 88 vCPU-minutes."]}}